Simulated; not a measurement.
{"formula": "VCoAs", "space_group": "P2_1/m", "property": "magnetic ground state among collinear orders", "method": {"name": "r²SCAN", "program": "dft", "known_error": "On metals of V to Ni other than oxides and halides in our tests, it told rightly whether a magnet has a net moment or is an antiferromagnet in 82 of 96, made strong magnets' net moments 14% too large on average, and gave moments to 13 of 22 that have no magnetic order. Its competing phases and elements may have used any of our builds. Put on one zero, their energies agreed within 0.13 meV per atom in nine of ten, but about one magnetic run in fifty ended in another state."}, "notes": ["The moments are spins alone, and a site's is that within a sphere whose radius is about 0.4 of its atom's shortest bond.", "A label such as V1 counts that element's sites, in the structure's order.", "r²SCAN puts the magnetic metals Cr, Fe and Co too low in energy beside many of their compounds, so one that has been made can seem unstable, most of all where that element is among its competing phases.", "Plain r²SCAN's moments in the antiferromagnetic metals that we tested were about right where the measured ones are large, but 1 to 2 μB too high where those are about 2 μB or less. Plain r²SCAN also gives moments, small or large, to many metals that have no magnetic order.", "r²SCAN's large moments on V made several metals' volumes over 5% too large in our tests."], "caution": "Some of these results are doubtful; see the notes after them.", "structure": {"cell": {"a": 6.018, "b": 3.723, "c": 10.345, "beta": 90.1}, "sites": [["V", "2e", 0.0246, 0.25, 0.2097], ["V", "2e", 0.5283, 0.25, 0.1209], ["V", "2e", 0.6584, 0.25, 0.4195], ["Co", "2e", 0.0048, 0.25, 0.5883], ["Co", "2e", 0.1415, 0.25, 0.9611], ["Co", "2e", 0.6366, 0.25, 0.7071], ["As", "2e", 0.2445, 0.25, 0.4144], ["As", "2e", 0.2647, 0.25, 0.7503], ["As", "2e", 0.762, 0.25, 0.9171]], "relaxed_in": "r²SCAN", "starting_structure": "a calculated one from the Alexandria database"}, "values": {"magnetic_order": "antiferromagnetic", "kind_of_order_is_decided_in_this_method": true, "net_moment_μB_per_formula_unit": 0.0, "site_moments_μB": {"V1": [1.59, -1.59], "V2": [1.74, -1.74], "V3": [1.41, -1.41], "Co1": [0.72, -0.72], "Co2": [0.21, -0.21], "Co3": [0.53, -0.53], "As1": [0.05, -0.05]}, "list_of_orders": [{"order": "the ground state's order (spins opposed in none of the Co1–Co1 pairs at 2.61 Å, all of the Co2–Co2 pairs at 2.64 Å, all of the Co2–V1 pairs at 2.66 Å, all of the Co1–V3 pairs at 2.72 Å and none of the V1–V3 pairs at 3.11 Å)", "energy_meV_per_magnetic_atom": -38}, {"order": "spins opposed in all of the Co1–Co1 pairs at 2.61 Å, none of the Co2–Co2 pairs at 2.64 Å, all of the Co2–V1 pairs at 2.66 Å, all of the Co1–V3 pairs at 2.72 Å and all of the V1–V3 pairs at 3.11 Å", "energy_meV_per_magnetic_atom": -26}, {"order": "spins opposed in all of the Co2–Co2 pairs at 2.64 Å, all of the Co2–V1 pairs at 2.66 Å, all of the Co1–V3 pairs at 2.72 Å and half of the V1–V3 pairs at 3.11 Å (0.2 to 0.7 μB on only 3/4 of the Co)", "energy_meV_per_magnetic_atom": -24}, {"order": "spins opposed in none of the Co1–Co1 pairs at 2.61 Å, none of the Co2–Co2 pairs at 2.64 Å, all of the Co2–V1 pairs at 2.66 Å, all of the Co1–V3 pairs at 2.72 Å and none of the V1–V3 pairs at 3.11 Å (0.6 μB on Co)", "energy_meV_per_magnetic_atom": 0}]}, "ground_state": {"method": "r²SCAN", "program": "dft", "energy_above_hull_meV_per_atom": 19}, "notes_on_the_results": {"notes": ["By their coarse meshes of k-points, the list's energies can be several meV off.", "The crystal lies 19 meV per atom above another structure of this formula, one from the Materials Project in space group Pnma.", "Spins are parallel out to 2.61 Å, and opposed in all of the Co1–V3 pairs at 2.72 Å and in all at 2.75 Å. That leaves out the Co atoms with smaller moments.", "This is the lowest state found from 50 collinear starts. The list's distances and energies, per magnetic atom, are from rougher runs with fewer k-points, on the structure relaxed from parallel spins. With the two compared states relaxed and with the full k-points, this state lies 41 meV per magnetic atom below the state that parallel spins led to. Some spins of a parallel start turned over by themselves, so there is no relaxed parallel state to compare with. The list leaves out further states, from −23 up. The atoms that count as magnetic here are all of the V and 2/3 of the Co.", "The ground state's bands, in r²SCAN, touch or overlap only slightly, and that functional can close a real gap."]}}